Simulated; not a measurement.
{"formula": "La3PtGa5O14", "space_group": "P321", "property": "electronic permittivity and Born charges", "method": {"name": "HSE06 perturbation theory, with the ions held, on the structure from r²SCAN", "program": "dft", "known_error": "In our tests of HSE06 on 19 crystals without moments, the electronic permittivity was typically 2% from the measured one, and at worst 35% too low."}, "notes": ["The indices and the reflectance, at normal incidence, hold well below the gap and above the vibrations, and the polarisability is by Clausius and Mossotti's relation. A single permittivity is a mean over directions, and the single index and the reflectance follow from the mean electronic permittivity. The principal indices are listed lowest first, and the birefringence is their spread.", "Tensors have x along a and y in the plane of a and b, and a Born tensor is that of the atom at its site's listed position, with a row for each direction of the field. An element's sites are numbered in the structure's order.", "The structure's stability wasn't tested in HSE06.", "The values leave out spin–orbit coupling.", "The remaining notes are on the crystal's structure and ground state.", "In our tests on compounds of Rh, Ir, Pd, Pt or Au with oxygen or a halogen, the gap in r²SCAN was typically 30 to 50% narrower than HSE06's, which may itself be too wide.", "With spin–orbit coupling a gap in r²SCAN is usually too narrow, so it needn't be nearer the real one than the gap without."], "structure": {"cell": {"a": 8.234, "c": 5.187}, "sites": [["La", "3e", 0.422, 0, 0], ["Pt", "1a", 0, 0, 0], ["Ga", "2d", "1/3", "2/3", 0.4696], ["Ga", "3f", 0.7567, 0, 0.5], ["O", "2d", "1/3", "2/3", 0.8179], ["O", "6g", 0.0833, 0.2217, 0.7605], ["O", "6g", 0.1472, 0.6893, 0.3044]], "relaxed_in": "r²SCAN", "starting_structure": "a guess, made by putting other elements into another crystal's structure, and relaxing or resizing it with learned potentials"}, "values": {"electronic_permittivity": 3.85, "refractive_index": 1.96, "principal_refractive_indices": [1.947, 1.947, 1.994], "birefringence": 0.047, "reflectance_below_the_gap": 0.106, "electronic_polarisability_Å3_per_formula_unit": 35.4, "electronic_permittivity_tensor": [[3.79, 0, 0], [0, 3.79, 0], [0, 0, 3.98]], "born_charges_e": [{"site": "La", "mean": 4.13, "tensor": [[4.85, 0, 0], [0, 4.0, -0.21], [0, -0.2, 3.53]]}, {"site": "Pt", "mean": 2.79, "tensor": [[2.56, 0, 0], [0, 2.56, 0], [0, 0, 3.26]]}, {"site": "Ga1", "mean": 2.7, "tensor": [[2.58, -0.06, 0], [0.06, 2.58, 0], [0, 0, 2.94]]}, {"site": "Ga2", "mean": 3.06, "tensor": [[3.23, 0, 0], [0, 2.37, 0.29], [0, -0.2, 3.57]]}, {"site": "O1", "mean": -2.23, "tensor": [[-2.2, 0.08, 0], [-0.08, -2.2, 0], [0, 0, -2.3]]}, {"site": "O2", "mean": -2.01, "tensor": [[-1.58, 0.2, 0.5], [0.23, -2.27, 0.47], [0.41, 0.44, -2.19]]}, {"site": "O3", "mean": -2.2, "tensor": [[-2.43, 0.25, 0.13], [0.17, -2.07, -0.37], [0.03, -0.33, -2.12]]}]}, "ground_state": {"method": "r²SCAN", "program": "dft", "energy_above_hull_meV_per_atom": 0, "magnetic_order": "none"}, "run_times": {"this_property": ["HSE06 single point (23 atoms, 18 k-points): 21 s on 16 vCPUs (AMD EPYC).", "HSE06 DFPT permittivity and Born charges with their ground state (23 atoms, 18 k-points, further k-points of its own for the field's response): 94 s on 16 vCPUs (AMD EPYC).", "Together these used 31 vCPU-minutes."]}}